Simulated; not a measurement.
{"formula": "Ca8P5", "space_group": "Amm2", "property": "relaxed structure and formation energy", "method": {"name": "r²SCAN+rVV10", "program": "dft", "known_error": "On compounds with a large volume per atom in our tests, it missed measured formation enthalpies by 0.06 eV per atom and volumes by 1.7% on average. Its competing phases and elements may have used one too. Put on one zero, their energies agreed within 0.13 meV per atom in nine of ten, but about one magnetic run in fifty ended in another state."}, "notes": ["A learned potential took the relaxation's first steps, and DFT finished it. No distortion of lower symmetry was looked for, except any that an order of spins or orbitals brings, so the crystal may be unstable against one.", "The hull is built from a list of measured and predicted phases of these elements, in the same method. Most of those were relaxed by a learned potential and then loosely by DFT, which in a few left the potential's cell as it was.", "The states at the Fermi level are averaged over about 0.1 eV.", "A label such as Ca1 counts that element's sites, in the structure's order.", "The formation energy is relative to fcc Ca and black P (measured enthalpies usually start from red P or else from white P, which lies higher).", "Our list of phases has no other structure of this formula, so none was compared.", "r²SCAN+rVV10 can give a metal moments that are too large, or that the real one lacks, and can choose the wrong order."], "caution": "Some of these results are doubtful; see the notes after them.", "values": {"formation_energy_eV_per_atom": -1.267, "energy_above_hull_meV_per_atom": 33, "cohesive_energy_eV_per_atom": 3.99, "band_gap_eV": 0.0, "states_at_fermi_level_per_eV_per_atom": 0.28, "unenhanced_sommerfeld_coefficient_mJ_per_K2_per_mol_of_atoms": 0.67, "density_g_per_cm3": 2.4, "volume_Å3_per_atom": 25.26, "magnetic_order": "ferromagnetic", "kind_of_order_is_decided_in_this_method": false, "net_moment_μB_per_formula_unit": 1.0, "dimensions_of_bonding": 3, "is_polar": true, "nearest_neighbours_Å": {"Ca–P": 2.8}, "neighbours": {"Ca1": "4 P (2 at 2.80 and 2 at 2.82 Å) [CaP₄, with angles of 88, 95 and 119°]", "Ca2 and Ca4": "5 P at 2.90 to 3.10 Å [CaP₅ square pyramid]", "Ca3": "5 P (1 at 2.95, 2 at 3.00 and 2 at 3.11 Å) [CaP₅ square pyramid]", "Ca5": "4 P (2 at 2.86, 1 at 3.04 and 1 at 3.17 Å) [CaP₄, with angles of 85, 94, 102 and 132°]", "P1": "7 Ca (2 at 2.82, 1 at 2.94 and 4 at 3.11 Å)", "P2": "7 Ca at 2.80 to 2.97 Å", "P3": "8 Ca at 2.91 to 3.17 Å"}, "shortest_distances_of_other_pairs_Å": {"Ca–Ca": 3.26}, "lowest_mixture_of_other_formulas": [{"formula": "Ca5P3", "space_group": "P6_3/mcm", "share_of_atoms": 0.615, "formation_energy_eV_per_atom": -1.28, "structure_is_by_analogy": true}, {"formula": "Ca3P2", "space_group": "C2/m", "share_of_atoms": 0.385, "formation_energy_eV_per_atom": -1.333, "structure_is_from": "OQMD"}], "energy_above_that_mixture_meV_per_atom": 33}, "structure": {"cell": {"a": 4.177, "b": 20.509, "c": 7.666}, "sites": [["Ca", "2a", 0, 0, 0], ["Ca", "2b", 0.5, 0, 0.369], ["Ca", "4d", 0, 0.105, 0.6467], ["Ca", "4d", 0, 0.2292, 0.3806], ["Ca", "4e", 0.5, 0.1492, 0.0545], ["P", "2b", 0.5, 0, 0.7521], ["P", "4d", 0, 0.0947, 0.2626], ["P", "4e", 0.5, 0.2095, 0.6742]], "relaxed_in": "r²SCAN+rVV10", "before_relaxation": {"source": "a calculated one from the Open Quantum Materials Database", "space_group": "Amm2", "cell": {"a": 4.196, "b": 20.644, "c": 7.672}, "sites": [["Ca", "2a", 0, 0, 0], ["Ca", "2b", 0.5, 0, 0.368], ["Ca", "4d", 0, 0.1044, 0.6452], ["Ca", "4d", 0, 0.229, 0.3786], ["Ca", "4e", 0.5, 0.1501, 0.0546], ["P", "2b", 0.5, 0, 0.7517], ["P", "4d", 0, 0.0948, 0.26], ["P", "4e", 0.5, 0.2086, 0.6762]]}}, "notes_on_the_results": {"notes": ["The relaxed crystal is itself among the listed phases, one from OQMD.", "The magnetic order is undecided, since no order with opposed spins was tried.", "It has no gap, as the valence and conduction bands overlap, by at least 0.48 eV."]}, "run_times": {"relaxation_and_ground_state": ["The learned potential PET-MAD, first guess at the structure, which DFT may not use (13 atoms): 16 s on 4 vCPUs (AMD EPYC).", "r²SCAN+rVV10 single point, 2 runs (13 atoms): 12 s (112 k-points, light settings) and 19 s (32 k-points, spin-polarised) on 4 vCPUs (AMD EPYC).", "r²SCAN+rVV10 single point, 4 runs (13 atoms): from 11 s (112 k-points, spin-polarised, light settings) to 38 s (280 k-points, spin-polarised) on 16 vCPUs (AMD EPYC), summing to 90 s.", "r²SCAN+rVV10 relaxation, 2 runs (13 atoms, 135 k-points, 5 steps): 18 s and 43 s (spin-polarised) on 16 vCPUs (AMD EPYC).", "r²SCAN+rVV10 single point with band energies, 3 runs (13 atoms, 280 k-points, spin-polarised): from 29 s (bands at 4 k-points) to 63 s (bands at 138 k-points) on 16 vCPUs (AMD EPYC), summing to 2.1 min.", "Together these used 78 vCPU-minutes."]}}